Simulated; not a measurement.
{"formula": "Ag6GeO4(SO4)", "space_group": "I4_1/amd", "property": "orbital make-up of the electronic states", "method": {"name": "r²SCAN, with Löwdin's projections of the states", "program": "our DFT code", "known_error": "In our tests on 61 crystals, our DFT code and VASP agreed within 0.05 eV on a centre and 1 point on a share nine times in ten, but another choice of orbitals often changes a share by 10 to 60% of itself, and typically moves a centre by 0.1 eV, or by 0.3 for an early metal's d and 0.7 for a metal's p."}, "notes": ["Our DFT code projects the states on free atoms' orbitals, made orthogonal by Löwdin's method, and our own script averages over energy, so counts and shares are approximate.", "A shell's centre is the mean energy of the middle 80% of its filled states, over all its element's atoms, and its marks are the means around their 10% and 90% points. Its count includes its share of the bonds, so a formally empty shell has one too.", "What a shell has below the lowest energy that is counted, as in the 2s bands of N, O and F, is left out, so its count can be short.", "Energies are from the Fermi level, and states are counted down to −12 eV, or −17 for Ge 4s. A shell may have gaps between its marks, so its centre is a mean and needn't be a level. Weight in a distant band can pull a mark far out, and the centre too.", "Densities of states are of both spins, and are converged to about 5%, except beside narrow peaks and in dips. Those at the Fermi level are averaged over about 0.1 eV, so beside a steep edge they take in its tail.", "The rest of the states lies in shells that aren't named, such as most elements' outer s, or in no orbital, as between the atoms. Most metals' empty p shells aren't projected on, so their neighbours' counts and shares take in part of that weight.", "The remaining notes are on the crystal's structure and ground state.", "r²SCAN puts Cu's and Ag's filled d levels too high, so such a compound's gap is typically 0.8 to 1.5 eV too narrow, and can close."], "values": {"filled_shells": {"Ag 4d": {"electrons_per_atom": 9.8, "centre_eV": -2.96, "lower_mark_eV": -4.7, "upper_mark_eV": -1.6}, "Ge 4s": {"electrons_per_atom": 0.5, "centre_eV": -8.5, "lower_mark_eV": -8.6, "upper_mark_eV": -6.6}, "Ge 4p": {"electrons_per_atom": 1.0, "centre_eV": -5.69, "lower_mark_eV": -6.5, "upper_mark_eV": -2.6}, "S 3p": {"electrons_per_atom": 1.2, "centre_eV": -7.78, "lower_mark_eV": -8.1, "upper_mark_eV": -5.0}, "O 2p": {"electrons_per_atom": 5.0, "centre_eV": -4.38, "lower_mark_eV": -7.7, "upper_mark_eV": -1.5}}, "states_at_the_fermi_level_per_eV_per_atom": 0.021, "mean_states_per_eV_per_atom_in_ranges_from_the_fermi_level": {"−1.5 to 0 eV": 0.39, "−0.3 to 0 eV": 0.078, "0 to 0.3 eV": 0.021, "0 to 1.5 eV": 0.054}, "shares_at_the_fermi_level_percent": {"Ag 4d": 42, "O 2p": 39, "Ge 4s": 1, "the rest": 18}, "states_at_the_fermi_level_per_eV_per_atom_of_its_element": {"Ag 4d": 0.024, "Ge 4s": 0.002, "Ge 4p": 0.0, "S 3p": 0.0, "O 2p": 0.016}}, "structure": {"origin_choice": 2, "cell": {"a": 6.981, "c": 18.296}, "sites": [["Ag", "8e", 0, 0.25, 0.1076], ["Ag", "16f", 0.2096, 0, 0], ["Ge", "4a", 0, 0.75, 0.125], ["S", "4b", 0, 0.25, 0.375], ["O", "16h", 0, 0.0413, 0.8209], ["O", "16h", 0, 0.0758, 0.4217]], "relaxed_in": "r²SCAN", "starting_structure": "a measured one from the Crystallography Open Database"}, "ground_state": {"method": "r²SCAN", "program": "our DFT code", "energy_above_hull_meV_per_atom": 0, "magnetic_order": "none"}, "notes_on_the_results": {"notes": ["Within 1.5 eV of the Fermi level the density of states, per eV and atom and averaged over about 0.1 eV, is highest (1.09) at the lower end of that range. Within 1.5 eV of the Fermi level it is lowest (0.016) at +0.05 eV."]}, "run_times": {"this_property": ["Our DFT code, r²SCAN single point with density of states (32 atoms, 6×6×6 k-mesh, 10×10×10 k-mesh for the density of states): 75 s on 16 vCPUs (AMD EPYC)."]}}